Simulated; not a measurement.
{"defect": "interstitial H", "place": "1.5 Å into the amorphous SiO₂ from interface 2, relaxed Si₀.₂₅Ge₀.₇₅(001) under SiO₂", "stack": "SiO₂ on relaxed Si₀.₂₅Ge₀.₇₅(001)", "series": ["interstitial H in a stack of SiO₂ on relaxed Si₀.₂₅Ge₀.₇₅(001), by its depth at interface 2, relaxed Si₀.₂₅Ge₀.₇₅(001) under SiO₂"], "model": "The clean cell has 212 atoms and is 11.2 × 11.2 Å in the plane. It repeats 18 Å of Si₀.₂₅Ge₀.₇₅ and 12 Å of amorphous SiO₂, with no vacuum. In the plane the Si₀.₂₅Ge₀.₇₅ has r²SCAN's lattice constant (a = 5.611 Å). The alloy is ordered, but its atoms that bond to the film's anions are all Si, and those that bear H are Ge. Its band edges are those of a 16-atom cell of another order, which in r²SCAN lay within 0.06 eV (about 10% of the gap) of the mean of six random 64-atom ones. The film is one small, fully bonded network of about 2.2 g/cm³, which stands in for the glass. The channel's atoms with one, two and three bonds to O number 5, 2 and 1 at interface 1, and 4, 3 and 2 at interface 2. The cell has the bonds of a model of SiO₂ on relaxed Si₀.₅Ge₀.₅(001). That is one of 48 networks that were annealed by switching bonds under a model of springs, with four H atoms on chosen sorts of site. The learned potential PET-MAD relaxed the lowest, and r²SCAN chose among eight for a low energy, a clean gap, a small field in the channel and a usual density. The cell was aged until 47 anneals and pushes with PET-MAD proposed nothing that r²SCAN put 0.01 eV lower. r²SCAN then relaxed its atoms and its period. A real interface has many local structures, and this is only one. The alloy's order has two planes of pure Ge and two of half Ge in turn, which a trend with depth will follow.", "method": "Plane-wave PAW DFT in our DFT code, with waves that fade out about a cutoff of 510 eV and end at 561, the one k-point (¼, ¼, ¼) and 0.01 eV of Gaussian smearing. The meta-GGA r²SCAN and the screened hybrid HSE06 each relaxed all the atoms, at a fixed lattice. The learned potential PET-MAD, which knows no charge, relaxed 74 starts near this site and proposed 22 forms. Rough neutral single points, and then the relaxed states' orbitals, suggested which charges could be stable with the Fermi level between about -1.6 and 2.5 eV on HSE06's scale below. No charge past ±4 was tried, nor past ±2 in a cell that differs from the clean one only by an O atom or an added H. r²SCAN relaxed the likeliest forms, and some that were built by rule, with the charge +1, 0 or −1. In each charge that it held, it also relaxed any new form among the lowest two that another learned potential found from those forms and 32 or more distortions. That search had two rounds, whose starts and forms are counted together, repeats included. The second had more and other distortions, and handed up to twice as many forms to r²SCAN. HSE06 relaxed the lowest of them and further starts, with the charge +1, 0 or −1. Each charge's lowest state was then solved again, in every functional, with a free spin and a search for lower electronic states. A charge counts only if it stays at the defect. Its periodic images are removed by this study's own solution of Komsa and Pasquarello's model, with a Gaussian charge and a fitted dipole between layers of calculated permittivity, lined up at the far atoms. As a check, HSE06 relaxed each state again in a cell of twice the area, without that search. A layer's band edges are calculated apart, in the same functional on a k-mesh, and lined up by the potential at its inner atoms. They are the bulk material's, and lack a thin layer's confinement, though a monolayer's are those of the lone sheet. A crystal's have r²SCAN's shift from spin–orbit coupling, which nothing else has, and a glass's lie in the tails of its bands. No energy has vibrations or temperature.", "known_errors": "Against 10 measured levels of dangling bonds at Si and SiC under SiO₂, HSE06 was 0.58 eV off on average (28% of the gap). That failed our check, as it did no better between like cases than predicting no change. On Si its +1/0 levels were on average 0.31 eV too low (28%), and its 0/−1 levels 0.13 eV too high (12%). On SiC those of a C adatom over a second-layer C, which may not be the measured centre, were 2.01 eV too high (62%). Against 46 measured levels of main-group defects in bulk crystals, placed in the middle of such stacks' channels, HSE06 gave a value for 43, and was 0.13 eV off on average (7% of the gap). That missed our marks, but beat predicting no change between like cases. Against 24 measured levels of transition metals placed likewise, HSE06 was 0.18 eV off on average (13% of the gap). That passed our check. Against 9 measured levels in insulators, which are less surely assigned, HSE06 gave a value for 7, and was 0.54 eV off on average (8% of the insulator's calculated gap), mostly too low. That missed our marks, but beat predicting no change between like cases. Against 36 measured valence offsets at insulators, HSE06 was 0.73 eV off on average (36% of their size), mostly too low. That missed our marks, but beat predicting no change between like cases. HSE06's isotropic hyperfine couplings were a median of 22% from 9 measured ones. That missed our marks, but beat predicting no change between like cases. This stack's HSE06 barrier for electrons from Si₀.₂₅Ge₀.₇₅ into amorphous SiO₂, as a mean over its interfaces, is 0.81 eV (26%) under one laboratory's measurement. A 4×4 k-mesh moved r²SCAN's formation energies of seven defects by up to 0.03 eV (about 1%) in a stack on Si that is 12 Å wide, and a Si vacancy's by 0.18 eV (about 5%) in one of 11 Å. The search for forms had one round unless the method says two, and it can miss a lower one, above all in a glass. After one round, a harder search put some charge over 0.1 eV lower in r²SCAN in 18 of 70 random defects, by 0.55 eV on average (19% of those formation energies) and up to 1.3. After two, a third round did so in 8 of 50 others, by 0.47 eV on average (23% of those formation energies) and up to 1.0. A state with fewer than two unpaired electrons had our DFT code's light search for lower electronic states, and its standard one lowered none of 180 such states. In 139 defects, VASP's r²SCAN levels on the same structures differed by 0.02 eV on average (0.8% of the first layer's HSE06 gap).", "notes": ["In HSE06's charge 0 the H is no atom or hydride, but still a proton on an anion, and each electron beyond charge +1 lies on the stack's own atoms beside it.", "The defect may have further levels in its own layer's wider gap, since a charge whose orbital lies in the bands of Si₀.₂₅Ge₀.₇₅ can't be kept on it here.", "In charge −1 it lies 3.0 Å into the amorphous SiO₂ from interface 2, relaxed Si₀.₂₅Ge₀.₇₅(001) under SiO₂."], "conventions": "Edges, levels and orbitals count from each functional's own valence edge of Si₀.₂₅Ge₀.₇₅, where that layer comes nearest to the defect. A formation energy has the Fermi level there, and exchanges atoms with H₂ molecules. Atoms keep their numbers in the clean stack. The near atoms' places count from the defect's centre, with z across the layers. Each is at its periodic image nearest that, so a bond may cross the cell's edge. An IAO charge is an atom's charge in our DFT code's intrinsic atomic orbitals. A distortion includes any shift of whole layers against each other, which so small a cell can exaggerate.", "band_edges_eV": {"HSE06": {"Si₀.₂₅Ge₀.₇₅": {"valence": 0.0, "conduction": 0.83}, "amorphous SiO₂": {"valence": -4.38, "conduction": 3.09}}, "HISS": {"Si₀.₂₅Ge₀.₇₅": {"valence": 0.0, "conduction": 1.11}, "amorphous SiO₂": {"valence": -4.93, "conduction": 3.61}}, "TASK": {"Si₀.₂₅Ge₀.₇₅": {"valence": 0.0, "conduction": 0.82}, "amorphous SiO₂": {"valence": -4.14, "conduction": 4.36}}, "r²SCAN": {"Si₀.₂₅Ge₀.₇₅": {"valence": 0.0, "conduction": 0.48}, "amorphous SiO₂": {"valence": -3.75, "conduction": 2.62}}, "G₀W₀ from HSE06, in the bulk crystal, on HSE06's scale, with no like correction to the defect's levels": {"known_error": "G₀W₀'s edges aren't shown to be better than the hybrids'. It has no vertex terms or vibrations, its gap of Si is 1.41 eV, or 26% over the 1.12 measured at room temperature, and a start from r²SCAN made seven crystals' gaps 6 to 15% narrower.", "Si₀.₂₅Ge₀.₇₅": {"valence": -0.53, "conduction": 0.48}}}, "lowest held charges as the Fermi level rises through the gap of Si₀.₂₅Ge₀.₇₅": {"HSE06": ["+1", "0", "−1"], "HISS": ["+1", "0", "−1"], "TASK": ["−1"], "r²SCAN": ["+1", "0", "−1"]}, "charge_transition_levels": [{"charges": "+1/0", "eV": {"HSE06": 0.34, "HISS": 0.5, "TASK": 0.06, "r²SCAN": 0.06}, "against Si₀.₂₅Ge₀.₇₅": {"in the gap": ["HSE06", "HISS", "TASK", "r²SCAN"]}, "in_HSE06": {"both_charges_can_be_the_lowest": true, "mass_weighted_distortion_angstrom_root_u": 7.2, "that without the shift of the whole Si₀.₂₅Ge₀.₇₅ against the rest": 5.8, "note": "The two charges differ in their bonds, so the distortion and any relaxation energy include that rebonding, which may have a barrier.", "from the edges of Si₀.₂₅Ge₀.₇₅, eV": {"over_valence": 0.34, "under_conduction": 0.49}, "from the edges of amorphous SiO₂, eV": {"over_valence": 4.72, "under_conduction": 2.75}, "at the fixed atoms of charge 0": {"vertical_level_eV": -0.25, "relaxation_energy_eV": 0.59}, "eV in a cell of twice the area": 0.35}}, {"charges": "0/−1", "eV": {"HSE06": 0.61, "HISS": 0.88, "TASK": -0.2, "r²SCAN": 0.28}, "against Si₀.₂₅Ge₀.₇₅": {"in the gap": ["HSE06", "HISS", "r²SCAN"], "under the valence edge": ["TASK"]}, "in_HSE06": {"both_charges_can_be_the_lowest": true, "mass_weighted_distortion_angstrom_root_u": 11.8, "that without the shift of the whole Si₀.₂₅Ge₀.₇₅ against the rest": 9.8, "note": "The two charges differ in their bonds, so the distortion and any relaxation energy include that rebonding, which may have a barrier.", "from the edges of Si₀.₂₅Ge₀.₇₅, eV": {"over_valence": 0.61, "under_conduction": 0.22}, "from the edges of amorphous SiO₂, eV": {"over_valence": 4.99, "under_conduction": 2.48}, "at the fixed atoms of charge 0": {"vertical_level_eV": 0.93, "relaxation_energy_eV": 0.32}, "eV in a cell of twice the area": 0.63}}], "U = E(q+1) + E(q−1) − 2E(q), in eV, by q": {"0": {"HSE06": 0.27, "HISS": 0.38, "TASK": -0.26, "r²SCAN": 0.23}}, "charge_states": [{"charge": "+1", "formation_energy_eV": {"HSE06": 0.99, "HISS": 0.88, "r²SCAN": 1.27}, "in_HSE06": {"net_spin_moment_mu_B": 0, "atoms": [{"atom": "H213", "bonds_angstrom": {"O180": 0.982}, "iao_charge": 0.42}], "new_bonds_angstrom": {"O180–H213": 0.98}, "largest_move_of_a_host_atom_angstrom": {"within 5 Å": 0.18, "beyond": 0.08}, "included_correction_for_periodic_images_eV": 0.09, "near_atoms_angstrom": {"H213": [-0.3, 0.07, 0.56], "O180": [-1.02, -0.58, 0.69], "O172": [1.48, 0.68, -0.03], "Si126": [-0.6, -2.15, 0.04], "O148": [0.51, -1.95, -1.08], "Si108": [2.65, -0.38, 0.51], "Si136": [1.55, 2.29, -0.3], "O163": [1.89, -1.34, 1.55], "Si7": [-1.99, -0.47, 2.35], "O207": [0.76, 2.97, 0.93], "O157": [-0.07, -3.02, 1.29], "O161": [-1.97, -2.66, -0.56], "O170": [0.85, 2.8, -1.65], "O211": [3.04, -1.3, -0.76], "Si131": [2.04, -2.4, -1.44], "Si6": [1.01, -2.41, 2.41], "O199": [-2.19, -0.49, -3.28]}}, "change of HSE06's formation energy in a cell of twice the area, eV": -0.01, "higher_forms_without_the_electronic_search": {"r²SCAN": [{"eV_higher": 0.21, "net_spin_moment_mu_B": 0, "new_bonds_angstrom": {"O172–H213": 1.0}}, {"eV_higher": 0.29, "net_spin_moment_mu_B": 0, "new_bonds_angstrom": {"O172–H213": 0.98}}, {"eV_higher": 0.49, "net_spin_moment_mu_B": 0, "new_bonds_angstrom": {"O148–H213": 1.02}}]}}, {"charge": "0", "formation_energy_eV": {"HSE06": 1.33, "HISS": 1.38, "r²SCAN": 1.33}, "in_HSE06": {"net_spin_moment_mu_B": 1, "atoms": [{"atom": "H213", "bonds_angstrom": {"O180": 0.968}, "iao_charge": 0.4}, {"atom": "Si7", "bonds_angstrom": {"Si15": 2.288, "Ge16": 2.347, "Si2": 2.384}, "bond_angles_degrees": [106.1, 113.3, 113.3], "iao_charge": -0.02, "iao_charge_in_the_clean_stack": 0.5}, {"atom": "O180", "bonds_angstrom": {"H213": 0.968, "Si126": 1.623}, "bond_angles_degrees": [116.5], "iao_charge": -0.85, "iao_charge_in_the_clean_stack": -0.89}], "new_bonds_angstrom": {"O180–H213": 0.97}, "broken_bonds_angstrom": {"Si7–O180": 2.74}, "largest_move_of_a_host_atom_angstrom": {"within 5 Å": 0.76, "beyond": 0.34}, "hirshfeld_spins": {"Si7": 0.5}, "hyperfine_couplings_MHz": [{"atom": "Si7", "isotope": "Si-29", "isotropic": -335.1, "principal_values": [-464.2, -272.2, -268.9]}, {"atom": "O180", "isotope": "O-17", "isotropic": -73.2, "principal_values": [-86.1, -66.8, -66.5]}, {"atom": "Si28", "isotope": "Si-29", "isotropic": -42.8, "principal_values": [-51.9, -38.5, -38.1]}, {"atom": "Ge20", "isotope": "Ge-73", "isotropic": -29.3, "principal_values": [-30.2, -29.4, -28.3]}], "localised_orbitals": [{"eV": 1.03, "spin": "down", "filling": 0.0, "share_on_the_near_atoms": 0.36, "largest_shares": {"Si7": 0.29, "Si2": 0.07, "Si15": 0.05}}], "included_correction_for_periodic_images_eV": 0.0, "near_atoms_angstrom": {"H213": [0.0, 0.0, 0.0], "O180": [-0.77, -0.58, 0.13], "O172": [1.64, 0.67, -0.25], "Si126": [-0.54, -2.16, -0.14], "O148": [0.52, -2.33, -1.33], "O163": [1.88, -1.25, 1.56], "Si108": [2.68, -0.43, 0.43], "Si136": [1.63, 2.3, -0.34], "O207": [0.81, 2.87, 0.91], "O157": [0.0, -2.99, 1.16], "Si7": [-2.22, -0.38, 2.44], "O161": [-1.96, -2.74, -0.55], "O211": [3.0, -1.49, -0.76], "Si6": [0.95, -2.34, 2.33], "O170": [0.94, 2.88, -1.68], "Si131": [2.1, -2.6, -1.53], "O199": [-2.09, -0.5, -3.26], "Ge16": [-0.4, -1.09, 3.74], "Si15": [-2.95, 1.58, 3.38], "Si2": [-3.94, -2.02, 2.25]}}, "change of HSE06's formation energy in a cell of twice the area, eV": 0.0, "higher_forms_without_the_electronic_search": {"r²SCAN": [{"eV_higher": 0.93, "net_spin_moment_mu_B": 1}]}}, {"charge": "−1", "formation_energy_eV": {"HSE06": 1.94, "HISS": 2.26, "r²SCAN": 1.61}, "in_HSE06": {"net_spin_moment_mu_B": 0, "atoms": [{"atom": "H213", "bonds_angstrom": {"Si136": 1.485}, "iao_charge": -0.2}], "new_bonds_angstrom": {"Si136–H213": 1.49}, "largest_move_of_a_host_atom_angstrom": {"within 5 Å": 0.81, "beyond": 0.51}, "included_correction_for_periodic_images_eV": 0.1, "near_atoms_angstrom": {"O180": [-1.23, -0.68, 0.74], "O172": [1.6, 0.68, 0.35], "H213": [0.56, 1.36, -1.53], "Si126": [-0.68, -2.07, 0.06], "O148": [0.47, -1.93, -1.05], "Si136": [1.35, 2.16, -0.56], "Si108": [2.68, -0.45, 0.56], "Si7": [-1.96, -0.55, 2.23], "O163": [2.12, -1.59, 1.59], "O207": [0.68, 2.91, 0.79], "O157": [-0.08, -3.02, 1.25], "O211": [3.01, -1.32, -0.8], "O161": [-1.96, -2.73, -0.66], "Si131": [1.98, -2.42, -1.4], "Si6": [1.02, -2.48, 2.36], "O199": [-2.25, -0.48, -3.23], "O170": [1.03, 3.6, -1.56]}}, "change of HSE06's formation energy in a cell of twice the area, eV": 0.03, "higher_forms_without_the_electronic_search": {"r²SCAN": [{"eV_higher": 0.1, "net_spin_moment_mu_B": 0, "new_bonds_angstrom": {"O180–H213": 0.97}, "broken_bonds_angstrom": {"Si7–O180": 3.1}}, {"eV_higher": 0.37, "net_spin_moment_mu_B": 0, "new_bonds_angstrom": {"Si126–H213": 1.47}}, {"eV_higher": 0.46, "net_spin_moment_mu_B": 0, "new_bonds_angstrom": {"Si136–H213": 1.46}, "broken_bonds_angstrom": {"Si136–O200": 2.97}}, {"eV_higher": 0.8, "net_spin_moment_mu_B": 0, "new_bonds_angstrom": {"Si130–H213": 1.53}}, {"eV_higher": 0.87, "net_spin_moment_mu_B": 0, "new_bonds_angstrom": {"Si122–H213": 1.53}}, {"eV_higher": 0.93, "net_spin_moment_mu_B": 0, "new_bonds_angstrom": {"Si131–H213": 1.52}}]}}], "agreement_of_the_functionals": {"formation_energies_of_one_sign": "3 of 3"}, "run_times": ["r²SCAN relaxation in our DFT code, 27 runs (212 to 213 atoms): 55 to 1,424 s each on 16 vCPUs (AMD EPYC, AMD EPYC 9755, Intel Xeon, Intel Xeon 6975P-C).", "search of the defect's forms with the learned potential PET-MAD, 2 runs (213 atoms): 283 to 377 s each on 16 vCPUs (Intel Xeon).", "r²SCAN single point with a search for lower states in our DFT code, 4 runs (212 to 213 atoms): 128 to 296 s each on 16 vCPUs (AMD EPYC).", "r²SCAN rough single points on the proposed forms in our DFT code, 3 runs (213 atoms): 136 to 218 s each on 16 vCPUs (AMD EPYC 9755).", "relaxations with a learned potential, and not DFT, 6 runs (213 atoms): 6 to 17 s each on one shared H100.", "HSE06 relaxation in our DFT code, 5 runs (212 to 213 atoms): 328 to 814 s each on 16 vCPUs (AMD EPYC, AMD EPYC 9755, Intel Xeon, Intel Xeon 6975P-C).", "HSE06 single point with a search for lower states in our DFT code (212 atoms): 38 s on one H200.", "HSE06 relaxation in our DFT code (213 atoms): 864 s on 32 vCPUs (AMD EPYC 9755).", "HSE06 single point with a search for lower states in our DFT code, 3 runs (213 atoms): 614 to 2,103 s each on 32 vCPUs (AMD EPYC, Intel Xeon).", "HISS single point with a search for lower states in our DFT code, 4 runs (212 to 213 atoms): 53 to 64 s each on one H100.", "TASK single point with a search for lower states in our DFT code, 3 runs (213 atoms): 12 to 16 s each on one H100.", "TASK single point with a search for lower states in our DFT code (212 atoms): 139 s on 16 vCPUs (AMD EPYC).", "HSE06 single point with a search for lower states in our DFT code, 2 runs (213 atoms): 38 to 43 s each on one H100.", "r²SCAN relaxation in our DFT code (212 atoms): 13 s on one H100.", "HSE06 relaxation in our DFT code (424 atoms): 44 s on one H200.", "HSE06 relaxation in our DFT code, 3 runs (425 atoms): 46 to 92 s each on one H100."]}